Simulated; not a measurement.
{"formula": "CsTlCo2Cl8", "space_group": "P-1", "property": "band gap", "method": {"name": "HSE06, without phonons or spin–orbit coupling, but for the values that name the coupling", "program": "dft", "known_error": "In our tests on 44 magnetic insulators of 3d metals, HSE06 missed the measured gap, mostly an edge of absorption, by 0.7 eV on average, and was usually too wide."}, "notes": ["Whether the gap is direct is judged in the zone of the magnetic cell, which is twice as large as the crystal's primitive cell and folds its bands.", "That is with the moments along c, and is only an estimate, since a magnet's band edges may be other states in the two methods.", "The remaining notes are on the crystal's structure and ground state.", "r²SCAN+U+rVV10 can choose the wrong magnetic order, or give one to a crystal that really has none.", "With a U, an order of the d orbitals can distort a crystal far more than it really does."], "values": {"band_gap_eV": 2.03, "gap_type": "direct", "least_direct_gap_eV": 2.03, "band_gap_with_spin_orbit_eV": 2.01, "sizes_of_the_largest_moments_within_atomic_spheres_μB": {"Co": 2.92, "Cl": 0.17}}, "structure": {"cell": {"a": 6.585, "b": 6.661, "c": 9.973, "alpha": 71.43, "beta": 70.85, "gamma": 61.02}, "sites": [["Cs", "1a", 0, 0, 0], ["Tl", "1h", 0.5, 0.5, 0.5], ["Co", "2i", 0.2623, 0.2521, 0.2313], ["Cl", "2i", 0.0365, 0.44, 0.6925], ["Cl", "2i", 0.1779, 0.9508, 0.3129], ["Cl", "2i", 0.3307, 0.3376, 0.9961], ["Cl", "2i", 0.4298, 0.8428, 0.685]], "relaxed_in": "r²SCAN+U+rVV10 (U = 2.3 eV on Co)", "starting_structure": "a calculated one from the Alexandria database"}, "ground_state": {"method": "r²SCAN+U+rVV10", "program": "dft", "energy_above_hull_meV_per_atom": 169, "band_gap_eV": 1.17, "band_gap_with_spin_orbit_eV": 1.15, "magnetic_order": "antiferromagnetic"}, "notes_on_the_results": {"notes": ["The gap with spin–orbit coupling is HSE06's, less the 0.02 eV that the coupling takes from the gap in r²SCAN+U+rVV10 on this structure.", "The remaining notes are on the crystal's structure and ground state.", "The crystal's relaxation began in space group R-3 with 12 atoms in the primitive cell, and didn't keep that symmetry."]}, "run_times": {"this_property": ["HSE06 single point with band energies (24 atoms, 12 k-points, bands at 7 k-points, spin-polarised): 82 s on 32 vCPUs (Intel Xeon)."]}}